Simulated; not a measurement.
{"formula": "HfTi3Nb", "space_group": "P-1", "property": "plasma frequency and Fermi velocity", "method": {"name": "r²SCAN", "program": "The DFT code and BoltzTraP2 26.3.1", "known_error": "In our tests on 28 metals, its plasma frequencies missed the measured ones by 13% in the median and were mostly too high, most of all in the magnets Fe and FeSn, at 1.7 and 2.6 times the measured."}, "notes": ["BoltzTraP2 interpolated the bands from 4754 irreducible k-points. The sums over the Fermi surface are at 300 K, without spin–orbit coupling. The plasma frequency is Drude's, unscreened. All electrons are taken to have one mean free path λ, which isn't calculated. Correlations that make electrons heavier are left out."], "structure": {"cell": {"a": 2.932, "b": 5.644, "c": 11.656, "alpha": 81.25, "beta": 84.94, "gamma": 75.94}, "sites": [["Hf", "2i", 0.0674, 0.0225, 0.3041], ["Ti", "2i", 0.1949, 0.1516, 0.9104], ["Ti", "2i", 0.2254, 0.449, 0.7018], ["Ti", "2i", 0.3584, 0.2736, 0.4901], ["Nb", "2i", 0.4105, 0.359, 0.0992]], "relaxed_in": "r²SCAN", "starting_structure": "a calculated one from the Alexandria database"}, "values": {"plasma_frequency_eV": 2.48, "rms_fermi_velocity_1e5_m_per_s": 1.92, "resistivity_times_mean_free_path_1e-16_ohm_m2": 16.8, "lowest_plasma_frequency_eV": 2.01, "highest_plasma_frequency_eV": 2.77, "resistivity_times_mean_free_path_along_best_axis_1e-16_ohm_m2": 14.4, "resistivity_times_mean_free_path_along_worst_axis_1e-16_ohm_m2": 23.0}, "ground_state": {"method": "r²SCAN", "program": "dft", "energy_above_hull_meV_per_atom": 81, "magnetic_order": "none"}, "notes_on_the_results": {"notes": ["The plasma frequency is 2.77 eV at 6° from a, 2.60 at 13° from the normal to the ac plane and 2.01 at 5° from the normal to the ab plane, with a root mean square of 2.48. On their own k-mesh, these sums have 1.18 states per eV and atom at the Fermi level.", "The resistivity times λ is 14.4 × 10⁻¹⁶ Ω m² at 19° from a, 15.2 at 8° from [1−10] and 23.0 at 8° from the normal to the ab plane, with a harmonic mean of 16.8."]}, "run_times": {"this_property": ["r²SCAN single point with band energies, 11 runs (10 atoms, 264 k-points): from 10 s (bands at 210 k-points) to 70 s (bands at 1,189 k-points) on 16 vCPUs, summing to 7.3 min.", "BoltzTraP2, band interpolation and Boltzmann transport, 3 runs (10 atoms, 11 bands): from 3 s (210 irreducible k-points) to 10 s (1,668 irreducible k-points) on 4 vCPUs (AMD EPYC), summing to 16 s.", "BoltzTraP2, band interpolation and Boltzmann transport (10 atoms, 11 bands, 4,754 irreducible k-points): 36 s on 32 vCPUs (AMD EPYC).", "Together these used 2.3 vCPU-hours."]}}